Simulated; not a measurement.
{"material": "perovskite BaZrO₃ with 1 Ta for Zr and 1 N for O in 8 formula units, in the lowest arrangement found, stress-free", "wanted": "its permittivity, soft modes and gap, as a capacitor's dielectric", "series": ["perovskite BaMO₃ with 1 Ta for M and 1 N for O in 8 formula units, in the lowest arrangement found, stress-free: M changes", "perovskite BaZrO₃ with 1 M for Zr and 1 N for O in 8 formula units, in the lowest arrangement found, stress-free: M changes", "perovskite AZrO₃ with 1 Ta for Zr and 1 N for O in 8 formula units, in the lowest arrangement found, stress-free: A changes"], "method": "Plane-wave PAW DFT in VASP 6.6.1 (a patched build, r10), at 0 K and without spin, in a neutral periodic cell, Ba₈Zr₇TaO₂₃N. It has a cutoff of 600 eV, mostly the GW potentials, a correction for Pulay stress, and 8 k-points, moved a quarter of a step off Γ. The learned potential PET-MAD relaxed all 3 distinct arrangements of the added and missing atoms. It then searched for distortions from 40 shaken starts, and PBEsol relaxed its lowest 2 minima and went on from the lowest. Each functional relaxed the atoms and the lattice itself, and went on downhill wherever a vibration at Γ was unstable, alone or with a strain, whose stiffness was taken from the learned potential. So only distortions with this cell's period were tried. Force constants are by central differences: along all 117 directions in PBEsol, and along the soft and polar ones (22 in r²SCAN+rVV10 and 26 in the LDA) in the others, with PBEsol's between the rest. Optical permittivities and Born charges are by perturbation theory, which VASP doesn't have for meta-GGAs. So each permittivity that is labelled r²SCAN+rVV10 has that functional's structure and forces, but PBEsol's optical part and Born charges on that structure. For fields of 1 MV/cm, the atoms are relaxed at fixed strain under the field's forces on their zero-field Born charges, with the symmetry that the field leaves. Gaps are on a finer mesh through Γ. A hybrid's is for the r²SCAN+rVV10 structure, as PBEsol's gap there plus the hybrid's change from it on a coarse mesh. The dielectric-dependent hybrid is PBE0 with its share of exact exchange set to 1 over PBEsol's mean optical permittivity there.", "definitions": "Permittivities are relative and at fixed strain, for one domain with classical ions at 0 K, and have no part from moving walls, hopping defects or carriers. a, b and c are the conventional axes of the ideal perovskite structure, as this cell deforms them. Where it shears them, values along a, b and c are along the three perpendicular directions that lie nearest to them. A mean is a third of the trace. A numerical range is for every force constant being 0.1 eV/Å² stiffer or softer, and a permittivity is given as over a value where a direction that carries a dipole is too flat to resolve. The permittivity between two fields is the change in electric displacement over the change in field, each applied to the relaxed cell. An axis's soft mode is the lowest transverse vibration that gives at least a tenth of the ions' permittivity along it, or else the one that gives most. Where several give about a tenth, a slight change in the forces can change which that is. A negative frequency is an imaginary one. A polar distortion is one that allows a polarisation which the ions on their ideal sites wouldn't, and may be only a dopant's off-centring. Shifts are from the nearest ideal sites, less the anions' mean shift. Their polarisation has no part from the electrons, and includes that of the atoms that move around a dopant or vacancy, which isn't ferroelectricity. Space groups hold within 0.012 Å, and coordinations are Hoppe's effective ones. A cell's framework is the bonds of the cations on Zr's sites, up to 1.3 times each one's mean length. The cell counts as its phase while it keeps most of the ideal framework's bonds, gains few others, and keeps roughly its shape, so it may be tilted, distorted, or rebuilt around a dopant.", "known_errors": ["Against measurements, where the first method is judged by marks that were set beforehand. In these checks alone, a cell with any polar distortion counts as having a 1/ε of 0, since none of the measured crystals is ferroelectric.", "1/ε of zirconates, hafnates, scandates and like perovskites at room temperature, in r²SCAN+rVV10, PBEsol and the LDA: 22 values are off by a mean 10%, 13% and 11%, or with signs −2.5%, −8% and −2.3% (mark 20%). That passes.", "1/ε between undoped oxides or their axes, in r²SCAN+rVV10, PBEsol and the LDA: 20 changes are off by 23%, 24% and 26% of their mean size (mark 50%); the sign is right in 20, 20 and 20 of 20 (mark 80%). That passes. Scored again afterwards, with each polar cell's own permittivity: 20 changes are off by 24%, 26% and 26% of their mean size; the sign is right in 20, 19 and 20 of 20.", "1/ε with doping or alloying, in rutile, perovskites and MgO, where Al in rutile has only a sign, in r²SCAN+rVV10, PBEsol and the LDA: 7 changes are off by 132%, 122% and 136% of their mean size (mark 50%); the sign is right in 8, 5 and 7 of 10 (mark 80%). That misses. Scored again afterwards, with each polar cell's own permittivity: 7 changes are off by 62%, 72% and 63% of their mean size; the sign is right in 8, 6 and 7 of 10.", "The permittivity in a field has no check against measurements for such oxides.", "Undoped oxides' soft modes at room temperature, in r²SCAN+rVV10, PBEsol and the LDA: 11 values are off by a mean 17%, 27% and 15%, or with signs −14%, −27% and −9% (mark 15%). That misses.", "Undoped oxides' lattice constants at room temperature, in r²SCAN+rVV10, PBEsol and the LDA: 12 values are off by a mean 0.2%, 0.3% and 1.2%, or with signs −0.2%, −0.3% and −1.2% (mark 0.5%). That passes.", "Undoped oxides' optical permittivity, which for the first method is PBEsol's on its structure, in r²SCAN+rVV10, PBEsol and the LDA: 7 values are off by a mean 15%, 16% and 15%, or with signs 15%, 16% and 15% (mark 10%). That misses.", "Undoped oxides' gaps, mostly optical ones, in HSE06, the dielectric-dependent hybrid, r²SCAN+rVV10, PBEsol and the LDA: 18 values are off by a mean 8%, 6%, 29%, 42% and 40%, or with signs −2.6%, 3.0%, −29%, −42% and −40% (mark 10%); 11 changes are off by 38%, 20%, 38%, 48% and 43% of their mean size (mark 50%); the sign is right in 10, 11, 10, 9 and 10 of 11 (mark 80%). That passes.", "A ferroelectric cell's permittivity is that of one frozen domain. So a dopant or strain that makes it more polar can lower it here, and yet raise it at room temperature, by bringing the Curie point nearer. No such permittivity has a check against measurements.", "A finer k-mesh moved a soft mode's force constant by up to 0.1 eV/Å² in rutile, anatase and SrTiO₃, which is about 3% of a permittivity of 100, and 30% of one of 1,000. Equivalent axes can differ by as much. Four cases were repeated whole on finer meshes, which moved their gaps by under 1%.", "In the first 63 repeats in Quantum ESPRESSO, with other potentials, PBEsol's 1/ε differed by a median 3%. Soft crystals differed more: KTaO₃'s permittivity was about 330 here and 2,500 there, and BaO's 109 and 75.", "A doped cell is one arrangement, and not an average over them. So the arrangement, and the cell's shape, can decide the sign of a change, and of a trend with the share.", "The learned potential slightly favours polar forms. Of the first 135 cells that were searched again from another seed, two ended lower, by 1 and 4 meV per formula unit. "], "doubts": ["Some of these results are doubtful; see the notes after them."], "static_permittivity_along_a_b_c": {"r²SCAN+rVV10": [54.8, 49.6, 54.8], "PBEsol": [65.0, 54.2, 65.0], "LDA": [55.6, 47.9, 55.6]}, "mean_static_permittivity": {"r²SCAN+rVV10": 53.1, "PBEsol": 61.4, "LDA": 53.0}, "optical_permittivity_along_a_b_c": {"PBEsol on the r²SCAN+rVV10 structure": [5.07, 5.24, 5.07], "PBEsol": [5.07, 5.28, 5.07], "LDA": [5.06, 5.29, 5.06]}, "along c (the most polarisable axis in PBEsol)": {"static_permittivity's_numerical_range": {"r²SCAN+rVV10": [52.7, 58.1], "PBEsol": [61.9, 70.6], "LDA": [53.4, 58.4]}, "permittivity_between_fields_of_±1_MV_per_cm": {"r²SCAN+rVV10": 54.1, "PBEsol": 63.9, "LDA": 54.3}, "polarisation_gained_in_each_field_uC_per_cm2": {"r²SCAN+rVV10": [4.7, 4.7], "PBEsol": [5.57, 5.57], "LDA": [4.72, 4.72]}, "energy_stored_in_each_field_J_per_cm3": {"r²SCAN+rVV10": [2.34, 2.34], "PBEsol": [2.76, 2.76], "LDA": [2.34, 2.34]}}, "soft_mode_along_a_b_c_per_cm": {"r²SCAN+rVV10": [115, 117, 115], "PBEsol": [103, 116, 103], "LDA": [108, 125, 108]}, "its_share_of_the_ions'_permittivity": {"r²SCAN+rVV10": [0.4, 0.38, 0.4], "PBEsol": [0.28, 0.37, 0.28], "LDA": [0.12, 0.28, 0.12]}, "the_cell's_lowest_and_highest_optical_vibration_per_cm": {"PBEsol": [43, 865]}, "gap_eV": {"r²SCAN+rVV10": 2.93, "PBEsol": 2.46, "LDA": 2.39, "HSE06": 3.82, "dielectric-dependent hybrid": 4.11}, "dielectric-dependent_hybrid's_share_of_exact_exchange": 0.195, "space_group": {"r²SCAN+rVV10": "P4, whose arrangement is itself polar", "PBEsol": "P4, whose arrangement is itself polar", "LDA": "P4, whose arrangement is itself polar"}, "a_b_c_A": {"r²SCAN+rVV10": [4.177, 4.197, 4.177], "PBEsol": [4.157, 4.192, 4.157], "LDA": [4.123, 4.164, 4.123]}, "angles_deg": {"r²SCAN+rVV10": [90.0, 90.0, 90.0], "PBEsol": [90.0, 90.0, 90.0], "LDA": [90.0, 90.0, 90.0]}, "volume_per_formula_unit_A3": {"r²SCAN+rVV10": 73.24, "PBEsol": 72.44, "LDA": 70.79}, "mean_polar_shift_of_Zr_along_a_b_c_A": {"r²SCAN+rVV10": [0.0, 0.014, 0.0], "PBEsol": [0.0, 0.014, 0.0], "LDA": [0.0, 0.012, 0.0]}, "polarisation_of_the_ions'_shifts_by_formal_charges_uC_per_cm2": {"r²SCAN+rVV10": 4.0, "PBEsol": 4.0, "LDA": 3.6}, "mean_angle_at_the_anions_that_join_octahedra_deg": {"r²SCAN+rVV10": 178.3, "PBEsol": 173.6, "LDA": 172.5}, "what_explains_them_in_r²SCAN+rVV10": {"by_element": {"Ba": {"mean_bond_A": 2.957, "shortest_bond_A": 2.897, "coordination": 12.0, "largest_shift_A": 0.04, "mean_PBEsol_born_charge_along_a_b_c_e": [2.77, 2.71, 2.77]}, "Zr": {"mean_bond_A": 2.099, "shortest_bond_A": 2.08, "coordination": 6.0, "largest_shift_A": 0.02, "mean_PBEsol_born_charge_along_a_b_c_e": [6.19, 6.26, 6.19]}, "Ta": {"mean_bond_A": 2.02, "shortest_bond_A": 1.894, "coordination": 5.6, "largest_shift_A": 0.13, "mean_PBEsol_born_charge_along_a_b_c_e": [6.54, 7.28, 6.54]}, "O": {"largest_shift_A": 0.07, "mean_PBEsol_born_charge_along_a_b_c_e": [-3.03, -2.9, -3.03]}, "N": {"largest_shift_A": 0.08, "mean_PBEsol_born_charge_along_a_b_c_e": [-2.23, -6.05, -2.23]}}, "framework's_bonds": {"ideal": 48, "lost": 0, "new": 0}, "valence_edge": {"over_the_mean_potential_at_the_oxygen_cores_eV": 122.31, "elements'_shares": {"O": 0.51, "N": 0.39, "Ta": 0.06}}, "conduction_edge": {"over_the_mean_potential_at_the_oxygen_cores_eV": 125.24, "elements'_shares": {"Zr": 0.59, "Ta": 0.31, "Ba": 0.05}}}, "changes": {"from": "perovskite BaZrO₃, stress-free", "1000 over the mean static permittivity": {"r²SCAN+rVV10": -1.8, "PBEsol": -1.7, "LDA": -1.6, "methods_agree_on_the_sign": "yes"}, "the permittivity between fields of ±1 MV/cm along the most polarisable axis": {"r²SCAN+rVV10": 5.7, "PBEsol": 7.7, "LDA": 4.5, "methods_agree_on_the_sign": "yes"}, "the gap, in eV": {"r²SCAN+rVV10": -0.81, "PBEsol": -0.79, "LDA": -0.89, "HSE06": -0.93, "dielectric-dependent hybrid": -0.96, "methods_agree_on_the_sign": "yes"}}, "second_code": {"method": "PBEsol in Quantum ESPRESSO 7.5, with PseudoDojo's norm-conserving potentials at 100 Ry, on VASP's PBEsol structure and k-points. It has its own optical permittivity, Born charges and forces, with the ions free only along VASP's responses to fields. A negative inverse means that this structure is unstable there.", "1000_over_each_principal_static_permittivity": {"VASP": [15.4, 15.4, 18.4], "Quantum ESPRESSO": [16.4, 16.4, 19.4]}, "mean_optical_permittivity": {"VASP": 5.14, "Quantum ESPRESSO": 5.11}, "its_pressure_less_VASP's_GPa": 0.0}, "r²SCAN+rVV10_structure": {"cell_A": [[8.355, 0.0, 0.0], [0.0, 8.394, 0.0], [0.0, 0.0, 8.355]], "fractional_positions": {"Ba": "0.0000 0.0023 0.0001; 0.9999 0.0023 0.5000; 0.0029 0.5006 0.9971; 0.0029 0.5006 0.5029; 0.5001 0.0023 0.0000; 0.5000 0.0023 0.4999; 0.4971 0.5006 0.9971; 0.4971 0.5006 0.5029", "Zr": "0.2500 0.2506 0.2500; 0.2500 0.2515 0.7500; 0.2500 0.7495 0.2500; 0.7500 0.2514 0.2500; 0.7500 0.2506 0.7500; 0.7500 0.7502 0.2500; 0.7500 0.7495 0.7500", "Ta": "0.2500 0.7640 0.7500", "O": "0.2467 0.2515 0.0006; 0.0002 0.2491 0.2533; 0.2500 0.9984 0.2500; 0.2533 0.2515 0.4994; 0.9994 0.2515 0.7467; 0.2514 0.7441 0.9936; 0.0011 0.7503 0.2484; 0.2500 0.5007 0.2500; 0.2486 0.7441 0.5064; 0.0064 0.7441 0.7514; 0.2500 0.5030 0.7500; 0.7533 0.2491 0.9998; 0.4998 0.2491 0.2467; 0.7500 0.9998 0.2500; 0.7467 0.2491 0.5002; 0.5006 0.2515 0.7533; 0.7500 0.9984 0.7500; 0.7484 0.7503 0.9989; 0.4989 0.7503 0.2516; 0.7500 0.5007 0.2500; 0.7516 0.7503 0.5011; 0.4936 0.7441 0.7486; 0.7500 0.5007 0.7500", "N": "0.2500 0.9896 0.7500"}}, "notes_on_the_results": {"doubts": ["In r²SCAN+rVV10 a vibration is so flat that the space group, and the directions of any tilts or polarisation, aren't settled."]}, "run_times": ["a search with the learned potential PET-MAD (40 atoms): 316 s on 16 vCPUs (AMD EPYC).", "PBEsol permittivity and Born charges by perturbation theory in Quantum ESPRESSO (40 atoms): 3,133 s on 32 vCPUs (AMD EPYC).", "PBEsol forces on displaced atoms in Quantum ESPRESSO, 3 runs (40 atoms): 636 to 703 s each on 32 vCPUs (AMD EPYC, Intel Xeon)."]}